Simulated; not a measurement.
{"formula": "Cs3SnGe2Cl9", "space_group": "P-3m1", "property": "Bader charges", "method": {"name": "r²SCAN+rVV10, with Bader's analysis of the density", "program": "our DFT code", "known_error": "In our tests on over 100 crystals, our DFT code's and VASP's mean charges of an element differed by 0.01 e in the median, and by about 0.3 e at most, in perchlorates, where our DFT code's match a calculation with all the electrons."}, "notes": ["A Bader charge is not an oxidation state: in a salt it's usually smaller, and in an alloy it also counts how the atoms share the space.", "Our own script averages the atoms' charges, and gives any maximum of the density on a bond between two like atoms of a non-metal or metalloid to those atoms.", "The values leave out spin–orbit coupling.", "The remaining notes are on the crystal's structure and ground state.", "With spin–orbit coupling a gap in r²SCAN+rVV10 is usually too narrow, so it needn't be nearer the real one than the gap without."], "caution": "The crystal's structure or ground state is in some doubt; see the notes after the results.", "structure": {"cell": {"a": 7.529, "c": 9.227}, "sites": [["Cs", "1a", 0, 0, 0], ["Cs", "2d", "1/3", "2/3", 0.3285], ["Sn", "1b", 0, 0, 0.5], ["Ge", "2d", "1/3", "2/3", 0.8398], ["Cl", "3e", 0.5, 0, 0], ["Cl", "6i", 0.1718, 0.8282, 0.6735]], "relaxed_in": "r²SCAN+rVV10", "starting_structure": "a calculated one from the Alexandria database"}, "values": {"mean_charges_e": {"Cs": 0.89, "Sn": 1.35, "Ge": 1.17, "Cl": -0.71}, "mean_basin_volumes_Å3": {"Cs": 38.7, "Sn": 20.4, "Ge": 15.6, "Cl": 31.7}}, "ground_state": {"method": "r²SCAN+rVV10", "program": "our DFT code", "energy_above_hull_meV_per_atom": 43, "magnetic_order": "none"}, "notes_on_the_results": {"notes": ["The remaining notes are on the crystal's structure and ground state.", "At its size, the gap in r²SCAN+rVV10 is typically 20 to 40% too narrow, by our tests, and can be under half the real one."]}, "run_times": {"this_property": ["Our DFT code, r²SCAN+rVV10 single point with Bader charges (15 atoms, 100 k-points): 24 s on 4 vCPUs (AMD EPYC)."]}}